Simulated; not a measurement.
{"formula": "HfZrTiNiPd3As4", "space_group": "Pm", "property": "orbital make-up of the electronic states", "method": {"name": "r²SCAN, with Löwdin's projections of the states", "program": "our DFT code", "known_error": "In our tests on 61 crystals, our DFT code and VASP agreed within 0.05 eV on a centre and 1 point on a share nine times in ten, but another choice of orbitals often changes a share by 10 to 60% of itself, and typically moves a centre by 0.1 eV, or by 0.3 for an early metal's d and 0.7 for a metal's p."}, "notes": ["Our DFT code projects the states on free atoms' orbitals, made orthogonal by Löwdin's method, and our own script averages over energy, so counts and shares are approximate.", "A shell's centre is the mean energy of the middle 80% of its filled states, over all its element's atoms, and its marks are the means around their 10% and 90% points. Its count includes its share of the bonds, so a formally empty shell has one too.", "Energies are from the Fermi level, and states are counted down to −12 eV, or −17 for Hf 5d, Zr 4d, Ti 3d, As 4s and As 4p. A shell may have gaps between its marks, so its centre is a mean and needn't be a level. Weight in a distant band can pull a mark far out, and the centre too.", "Densities of states are of both spins, and are converged to about 5%, except beside narrow peaks and in dips. Those at the Fermi level are averaged over about 0.1 eV, so beside a steep edge they take in its tail.", "The rest of the states lies in shells that aren't named, such as most elements' outer s, or in no orbital, as between the atoms. Most metals' empty p shells aren't projected on, so their neighbours' counts and shares take in part of that weight.", "These states are calculated without spin–orbit coupling, which would split Hf 5d."], "structure": {"cell": {"a": 6.468, "b": 3.841, "c": 7.567, "beta": 90.19}, "sites": [["Hf", "1a", 0, 0, 0], ["Zr", "1b", 0.0823, 0.5, 0.3827], ["Ti", "1b", 0.5795, 0.5, 0.5064], ["Ni", "1a", 0.9123, 0, 0.6357], ["Pd", "1a", 0.3988, 0, 0.251], ["Pd", "1b", 0.1726, 0.5, 0.7516], ["Pd", "1b", 0.6954, 0.5, 0.1156], ["As", "1a", 0.3144, 0, 0.5762], ["As", "1a", 0.7899, 0, 0.3353], ["As", "1b", 0.2938, 0.5, 0.062], ["As", "1b", 0.7726, 0.5, 0.7922]], "relaxed_in": "r²SCAN", "starting_structure": "a calculated one from the Open Quantum Materials Database"}, "values": {"filled_shells": {"Hf 5d": {"electrons_per_atom": 3.0, "centre_eV": -3.21, "lower_mark_eV": null, "upper_mark_eV": -0.8}, "Zr 4d": {"electrons_per_atom": 3.1, "centre_eV": -3.03, "lower_mark_eV": -7.8, "upper_mark_eV": -0.7}, "Ti 3d": {"electrons_per_atom": 2.9, "centre_eV": -2.24, "lower_mark_eV": -6.2, "upper_mark_eV": -0.6}, "Ni 3d": {"electrons_per_atom": 8.9, "centre_eV": -2.09, "lower_mark_eV": -3.9, "upper_mark_eV": -0.9}, "Pd 4d": {"electrons_per_atom": 9.2, "centre_eV": -3.82, "lower_mark_eV": -5.7, "upper_mark_eV": -1.8}, "As 4s": {"electrons_per_atom": 1.6, "centre_eV": -12.1, "lower_mark_eV": -12.9, "upper_mark_eV": -7.5}, "As 4p": {"electrons_per_atom": 3.8, "centre_eV": -4.2, "lower_mark_eV": -6.4, "upper_mark_eV": -1.2}}, "states_at_the_fermi_level_per_eV_per_atom": 0.11, "mean_states_per_eV_per_atom_in_ranges_from_the_fermi_level": {"−1.5 to 0 eV": 0.57, "−0.3 to 0 eV": 0.14, "0 to 0.3 eV": 0.32, "0 to 1.5 eV": 0.58}, "shares_at_the_fermi_level_percent": {"Ti 3d": 25, "As 4p": 22, "Pd 4d": 15, "Ni 3d": 13, "Zr 4d": 11, "Hf 5d": 10, "As 4s": 1, "the rest": 4}, "states_at_the_fermi_level_per_eV_per_atom_of_its_element": {"Hf 5d": 0.12, "Zr 4d": 0.12, "Ti 3d": 0.28, "Ni 3d": 0.16, "Pd 4d": 0.056, "As 4s": 0.003, "As 4p": 0.063}}, "ground_state": {"method": "r²SCAN", "program": "our DFT code", "energy_above_hull_meV_per_atom": 17, "magnetic_order": "none"}, "notes_on_the_results": {"notes": ["Part of Hf 5d lies far down, among the s bands, which pull its lower mark down to −8.3 eV, so that isn't given as a value.", "Within 1.5 eV of the Fermi level the density of states, per eV and atom and averaged over about 0.1 eV, is highest (0.91) at −0.75 eV. Within 1.5 eV of the Fermi level it is lowest (0.097) at −0.05 eV."]}, "run_times": {"this_property": ["Our DFT code, r²SCAN single point with density of states (11 atoms, 270 k-points, 1,530-point k-mesh for the density of states): 90 s on 16 vCPUs (AMD EPYC)."]}}